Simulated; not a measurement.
{"formula": "In2UI8", "space_group": "C2/m", "property": "magnetic ground state among collinear orders", "method": {"name": "r²SCAN+rVV10", "program": "dft", "known_error": "On compounds of Ce, Yb and the actinides in our tests, it told rightly whether a magnet has a net moment or is an antiferromagnet in 29 of 41, and gave moments to 30 of 43 that have no magnetic order. Its competing phases and elements may have used any of our builds. Put on one zero, their energies agreed within 0.13 meV per atom in nine of ten, but about one magnetic run in fifty ended in another state."}, "notes": ["The moments are spins alone, and a site's is that within a sphere whose radius is about 0.4 of its atom's shortest bond.", "A label such as I1 counts that element's sites, in the structure's order.", "The values with spin–orbit coupling rest on a further run, with no atom moved and the spins started along c. All the others leave it out. A small change in an actinide's spin doesn't show that the coupling matters little.", "A partly filled 5f shell has several states in r²SCAN, and a calculation can end in one that is up to 0.1 eV per atom above the lowest, with another gap and another ranking of the magnetic orders.", "The moments on uranium are the spins alone, without the orbital moment, which opposes the spin and is usually as large or larger. The real moments on uranium, and their order, may be quite different, or they may vanish.", "r²SCAN puts the filled 5f levels of uranium too high and the empty ones too low, so the real gap may be much wider than r²SCAN's, as it was by 1.5 to 2 eV in our tests of three dioxides.", "With spin–orbit coupling a gap in r²SCAN+rVV10 is usually too narrow, so it needn't be nearer the real one than the gap without."], "caution": "Some of these results are doubtful; see the notes after them.", "structure": {"cell": {"a": 14.055, "b": 9.064, "c": 9.829, "beta": 124.53}, "sites": [["In", "4i", 0.0913, 0, 0.6636], ["U", "2a", 0, 0, 0], ["I", "4i", 0.2386, 0, 0.2854], ["I", "4i", 0.3136, 0, 0.765], ["I", "8j", 0.0651, 0.2347, 0.8346]], "relaxed_in": "r²SCAN+rVV10", "starting_structure": "a calculated one from the Alexandria database"}, "values": {"magnetic_order": "antiferromagnetic", "kind_of_order_is_decided_in_this_method": false, "net_moment_μB_per_formula_unit": 0.0, "site_moments_μB": {"U": [2.11, -2.11], "I1": [0.08, -0.08]}, "with_spin_orbit": {"sizes_of_spin_moments_μB": {"U": 1.98}}, "without_it_on_the_same_k_points": {"sizes_of_spin_moments_μB": {"U": 2.11}}, "list_of_orders": [{"order": "the ground state's order (spins opposed in all of the U–U pairs at 8.36 Å and all at 9.39 Å)", "energy_meV_per_magnetic_atom": -2.5}, {"order": "spins opposed in none of the U–U pairs at 8.36 Å and all at 9.39 Å", "energy_meV_per_magnetic_atom": -2.4}, {"order": "spins opposed in all of the U–U pairs at 8.36 Å and none at 9.39 Å", "energy_meV_per_magnetic_atom": -0.3}, {"order": "spins opposed in half of the U–U pairs at 8.36 Å and half at 9.39 Å", "energy_meV_per_magnetic_atom": -0.1}, {"order": "parallel spins", "energy_meV_per_magnetic_atom": 0}]}, "ground_state": {"method": "r²SCAN+rVV10", "program": "dft", "energy_above_hull_meV_per_atom": 86}, "notes_on_the_results": {"notes": ["By their coarse meshes of k-points, the list's energies can be several meV off.", "The crystal's relaxation moved far from the starting structure.", "The magnetic order is undecided, since the lowest states are too close to rank with confidence. One of them has a net moment of 2.0 μB per formula unit, and the values are for another. Spins are opposed in all of the U–U pairs at 8.36 Å and in none at 9.06 Å. The spins form alternating (100) layers, 5.8 Å apart. With its spins parallel, the net moment is 2.00 μB per formula unit, which counts the spin outside the spheres too.", "This is the lowest state found from ten collinear starts. The list's distances and energies, per U, are from rougher runs with fewer k-points, on the structure relaxed from parallel spins. With the full k-points, and relaxed only where that promised a gain, this state lies 0.3 meV per U below parallel spins. Relaxing this order promised next to no gain, so its structure is the one to which the parallel start relaxed. In the rougher runs, an opposed order at −2.4 meV per U has a gap in r²SCAN+rVV10 that is 0.05 eV wider than parallel spins'. The list leaves out the state without moments, which lies at +1377.", "The ground state's band edges weren't searched for again with spin–orbit coupling, so its gap with that may be too wide."]}}